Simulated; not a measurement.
{"formula": "Rb(NH3)2Cl", "space_group": "Ibam", "property": "band gap", "method": {"name": "HSE06, without phonons or spin–orbit coupling, but for the values that name the coupling", "program": "dft"}, "notes": ["Coordinates of k are in the reciprocal axes of the conventional cell."], "values": {"band_gap_eV": 6.09, "gap_type": "indirect", "valence_top_at": "zone-boundary point k = (0, 0, 1)", "conduction_bottom_at": "Γ", "least_direct_gap_eV": 6.31, "least_direct_gap_at": "Γ", "band_gap_with_spin_orbit_eV": 6.09}, "structure": {"cell": {"a": 6.947, "b": 7.029, "c": 9.691}, "sites": [["Rb", "4a", 0, 0, 0.25], ["N", "8j", 0.1885, 0.2181, 0], ["H", "8j", 0.1716, 0.6762, 0], ["H", "16k", 0.1708, 0.3066, 0.0824], ["Cl", "4b", 0.5, 0, 0.25]], "relaxed_in": "r²SCAN+rVV10", "starting_structure": "a calculated one from the Alexandria database"}, "ground_state": {"method": "r²SCAN+rVV10", "program": "dft", "energy_above_hull_meV_per_atom": 15, "band_gap_eV": 5.07, "magnetic_order": "none"}, "notes_on_the_results": {"notes": ["Spin–orbit coupling doesn't change the gap in r²SCAN on this structure, and so is taken not to change HSE06's.", "The remaining notes are on the crystal's structure and ground state.", "The crystal's relaxation began in space group C2/c with 20 atoms in the primitive cell, and ended within 0.03 Å of the higher symmetry of space group Ibam.", "The crystal's strongest bonds, judged by their lengths, formed chains before its relaxation, and now form a three-dimensional network."], "on_the_method": {"known_error": "In our tests on 19 halides to which it gave over 6 eV, HSE06 was 2 eV narrower than the measured gap on average."}}, "run_times": {"this_property": ["HSE06 single point with band energies (20 atoms, 3×3×3 k-mesh, bands at 5 k-points): 14 s on 16 vCPUs (Intel Xeon).", "r²SCAN single point (20 atoms, 48 k-points): 10 s on 4 vCPUs (Intel Xeon).", "r²SCAN single point (20 atoms, 192 k-points): 8 s on 16 vCPUs (Intel Xeon).", "r²SCAN single point with band energies (20 atoms, 48 k-points, bands at 68 k-points): 11 s on 16 vCPUs (Intel Xeon).", "r²SCAN single point with band energies (20 atoms, 48 k-points, bands at 10 k-points): 11 s on 4 vCPUs (Intel Xeon).", "r²SCAN+SOC single point with band energies (20 atoms, 48 k-points, with a search for the band edges over many further k-points): 10 s on 16 vCPUs (Intel Xeon).", "Together these used 13 vCPU-minutes.", "Of these, the runs added for a study of the band edges with spin–orbit coupling (methods run: r²SCAN, r²SCAN+SOC) used 9.1 vCPU-minutes.", "A calculation may also rest on runs that weren't added for it."]}}